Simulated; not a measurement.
{"formula": "BaSrCa2S4", "space_group": "Imma", "property": "band gap", "method": {"name": "HSE06, without phonons or spin–orbit coupling, but for the values that name the coupling", "program": "dft", "known_error": "In our tests on 150 semiconductors to which it gave 1 to 4 eV, HSE06 missed the measured gap by 0.3 eV on average, and was up to about 1 eV too narrow in ionic ones."}, "structure": {"cell": {"a": 8.392, "b": 8.426, "c": 11.894}, "sites": [["Ba", "4c", 0.25, 0.25, 0.25], ["Sr", "4a", 0, 0, 0], ["Ca", "4b", 0, 0, 0.5], ["Ca", "4d", 0.25, 0.25, 0.75], ["S", "8h", 0, 0.019, 0.7455], ["S", "8i", 0.2414, 0.25, 0.5092]], "relaxed_in": "r²SCAN+rVV10", "starting_structure": "a calculated one from the Alexandria database"}, "values": {"band_gap_eV": 3.12, "gap_type": "direct", "valence_top_at": "Γ", "conduction_bottom_at": "Γ", "least_direct_gap_eV": 3.12, "band_gap_with_spin_orbit_eV": 3.09}, "ground_state": {"method": "r²SCAN+rVV10", "program": "dft", "energy_above_hull_meV_per_atom": 42, "band_gap_eV": 2.5, "magnetic_order": "none"}, "notes_on_the_results": {"notes": ["The gap with spin–orbit coupling is HSE06's, less the 0.03 eV that the coupling takes from the gap in r²SCAN on this structure."]}, "run_times": {"this_property": ["HSE06 single point with band energies (16 atoms, 3×3×3 k-mesh, bands at 4 k-points): 33 s on 16 vCPUs (AMD EPYC).", "r²SCAN single point, 2 runs (16 atoms): 11 s (3×3×3 k-mesh) and 20 s (5×5×5 k-mesh) on 4 vCPUs (AMD EPYC).", "r²SCAN single point with band energies (16 atoms, 3×3×3 k-mesh, bands at 55 k-points): 12 s on 16 vCPUs (AMD EPYC).", "r²SCAN single point with band energies (16 atoms, 3×3×3 k-mesh, bands at 4 k-points): 15 s on 4 vCPUs (AMD EPYC).", "r²SCAN+SOC single point with band energies (16 atoms, 3×3×3 k-mesh, with a search for the band edges over many further k-points): 21 s on 16 vCPUs (AMD EPYC).", "Together these used 21 vCPU-minutes.", "Of these, the runs added for a study of the band edges with spin–orbit coupling (methods run: r²SCAN, r²SCAN+SOC) used 12 vCPU-minutes.", "A calculation may also rest on runs that weren't added for it."]}}